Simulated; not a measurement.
{"formula": "CoPtO4", "space_group": "P2_1/c", "property": "a calculation that gave no result", "of": {"calculation": "magnetocrystalline anisotropy", "settings": {"functional": "r2SCAN", "self-consistent": false}}, "method": {"name": "magnetocrystalline anisotropy, for the crystal as relaxed in r²SCAN+U (U = 2.3 eV on Co)", "program": "dft"}, "notes": ["The remaining notes are on the crystal's structure and ground state.", "r²SCAN+U can choose the wrong magnetic order, or give one to a crystal that really has none."], "caution": "The crystal's structure or ground state is in some doubt; see the notes after the results.", "structure": {"cell": {"a": 5.396, "b": 4.345, "c": 5.415, "beta": 112.54}, "sites": [["Co", "2a", 0, 0, 0], ["Pt", "2d", 0.5, 0, 0.5], ["O", "4e", 0.1568, 0.222, 0.3274], ["O", "4e", 0.3259, 0.7133, 0.6569]], "relaxed_in": "r²SCAN+U (U = 2.3 eV on Co)", "starting_structure": "a calculated one from the Alexandria database"}, "ground_state": {"method": "r²SCAN+U", "program": "dft", "energy_above_hull_meV_per_atom": 42, "magnetic_order": "ferromagnetic"}, "notes_on_the_results": {"notes": ["The anisotropy is not settled, since the spins' response to spin–orbit coupling could not be solved.", "The remaining notes are on the crystal's structure and ground state.", "Another structure of this formula, one from Alexandria in space group Fdd2, lies 8 meV per atom below the crystal.", "The crystal comes out as a metal with its U, which suits insulators: a U favours moments, and an order of charges or orbitals that would open a gap can be missed."]}, "run_times": {"this_calculation": ["r²SCAN single point with force-theorem magnetic anisotropy, stopped by an error (12 atoms, 350 k-points, spin-polarised): 45 s on 16 vCPUs (AMD EPYC)."]}}